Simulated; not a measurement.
{"property": "XPS core-level shifts at a defect", "host": "β-Si₃N₄", "formula": "Si3N4", "space_group": "P6_3/m", "defect": "Si on a site of N", "symbol": "Si_N(-1)", "charge": -1, "series": ["Core-level shifts of the host's atoms around native defects in β-Si₃N₄"], "method": "Every value is calculated by DFT, and not measured, in the plane-wave PAW program VASP 6.6.1. The cell has 168 sites, on a lattice from r²SCAN in our DFT code, with one mean-value k-point, a cutoff of 410 eV and the PAW files N and Si_GW. The start is the lowest state of this charge in an earlier search of many sites, shapes and spins, in r²SCAN and HSE06. Its relaxation is in the meta-GGA r²SCAN, as a closed shell. That state's bonds, charges and core levels are used to choose at most three atoms, within 5.5 Å of the defect. On that structure, r²SCAN, the screened hybrid HSE06 and the GGA PBEsol give each one's binding energy as the difference of two total energies (ΔSCF), without and with a whole core hole. Its electron leaves the cell, the valence electrons relax, and the atoms and the other core electrons are held. The hole has no spin, and there is no spin–orbit coupling. Such an energy holds a constant of the PAW file, so only its shift is given, from a reference in the same supercell. Our own code aligns each cell with the perfect one by its far atoms' core levels, and takes out the potential of a charged defect's images, as Kumagai and Oba's point charges (Phys. Rev. B 89, 195205) in the crystal's calculated static permittivity. Bader charges are from critic2, with the smooth valence density summed in the whole density's basins, so they can differ from all-electron ones. The warm-ups start from neutral atoms' density, which in a charged cell draws a harmless warning from VASP's mixer (BRMIX).", "definitions": "A positive shift is to a higher binding energy. It's that between two peaks of one sample, with one Fermi level, in the limit of few defects. A defect that moves the Fermi level also moves all the peaks together, which isn't counted. A charged defect's own potential is counted, with no screening by free carriers or by a nearby defect of the other sign. The initial-state part is from the Kohn–Sham core level in the ground state, and the screening part is the rest, which is negative where the electrons screen the hole better than at the reference. The final state is the one that an SCF with a closed shell reached, and there are no satellites, widths or intensities. Few atoms lie beside a dilute defect, so a shift doesn't show that its peak could be seen. A small v is a vacancy.", "lab_check": "This method missed its lab check, whose mark was a mean miss of 25%. On 36 shifts of a host's atom with one or two known bonds changed, r²SCAN's mean miss was 0.63 eV, or 56% of the measured shifts' mean size (59% in HSE06 and 52% in PBEsol). Of the 34 that were measured at 0.3 eV or more, it gave 33 the right sign and 1 almost no shift, but it gave the smaller shift of Si–H in silicon the wrong sign. All are lines of O, C, Si, Ge or As, so no metal's line was checked, and none was measured at a lone defect in a bulk crystal. They are of the same bond at a surface, at an interface or in a film, where its strain, screening and charge differ. Our shift was too large in 13 of the 14 where our defect was charged (mostly O–H), and too small in 15 of the 22 where it was neutral. On 6 shifts between two forms of a guest, mostly in heavily doped or implanted samples, r²SCAN's mean miss was 2.55 eV (89%), with every sign right. Most of that miss is from two shifts in SiO₂ between forms of opposite charge, which it made about 2.5 times too large.", "known_error": "In our tests in r²SCAN, a cell about twice as large moved 35 shifts at 16 charged defects by a mean 0.02 eV (1.5% of their mean size) and at most 0.08, and 12 shifts at 6 neutral ones by a mean 0.04 eV (6%) and at most 0.15, at a deep defect in silicon. A cutoff of 600 eV with harder PAW files for the light elements moved 20 shifts by a mean 0.01 eV (0.7%). Like atoms' core levels in the perfect cells differ by up to 0.04 eV, and mostly by under 0.01, so a shift of under 0.1 eV means little. Searching 61 defects again, with three times the random moves, found a lower state at 7 of their 183 stable charges (4%).", "notes": ["In our tests on a few gas molecules, the frozen core of this PAW file for Si made Si 2p shifts about 10% larger than all-electron ΔSCF's in PySCF with bonds to F or Cl, and about 20% with bonds to O."], "lines": [{"line": "Si 2p", "atom": "Si1", "which": "part of the defect itself, on no site of Si's own or sharing one", "neighbours_in_r²SCAN": "3 Si at 2.12 to 2.17 Å", "Bader_charge_in_r²SCAN_e": 0.96, "against": "the line of Si in the perfect crystal", "shift_eV": {"r²SCAN": -5.34, "HSE06": -5.27, "PBEsol": -4.84}, "agreement_between_methods": "The three methods agree on the sign. They span 0.50 eV, or 10% of their mean size.", "parts_in_r²SCAN_eV": {"initial_state": -4.56, "screening": -0.78}, "alignment_and_images_included_in_r²SCAN_eV": -0.33, "reference_sites_in_r²SCAN": [{"neighbours": "4 N at 1.73 to 1.74 Å", "Bader_charge_e": 3.08}]}, {"line": "N 1s", "atom": "N5", "which": "of the N at and around the defect, the one with the largest initial-state shift, which is on or near a site of its own, 2.8 Å from the nearest part of the defect", "neighbours_in_r²SCAN": "3 Si at 1.69 to 1.77 Å", "Bader_charge_in_r²SCAN_e": -2.31, "against": "the line of N on the same kind of site in the perfect crystal", "shift_eV": {"r²SCAN": -1.1, "HSE06": -1.08, "PBEsol": -1.03}, "shift_from_the_mean_line_of_all_its_sites_eV": {"r²SCAN": -1.0, "HSE06": -0.98, "PBEsol": -0.94}, "agreement_between_methods": "The three methods agree on the sign. They span 0.07 eV, or 7% of their mean size.", "parts_in_r²SCAN_eV": {"initial_state": -0.9, "screening": -0.2}, "alignment_and_images_included_in_r²SCAN_eV": -0.32, "reference_sites_in_r²SCAN": [{"is_this_atom's": true, "share": 0.75, "neighbours": "3 Si at 1.73 to 1.74 Å", "Bader_charge_e": -2.31, "shift_from_the_mean_eV": 0.1}, {"share": 0.25, "neighbours": "3 Si at 1.73 Å", "Bader_charge_e": -2.31, "shift_from_the_mean_eV": -0.3}]}], "structure_in_r²SCAN": {"shape": "One Si lies between the sites, with 3 Si at 2.12 to 2.17 Å. A 3-fold site of N is empty, 1.10 Å from the Si. The empty site of N is of kind 1 of 2, which has 3 Si at 1.73 to 1.74 Å in the perfect crystal.", "largest_force_eV_per_Å": 0.02, "triplet_above_the_closed_shell_at_this_structure_and_k_point_eV": 3.38, "nearest_and_most_shifted_atoms": {"columns": "atom, x, y and z (Å from the defect's middle), Bader charge (e), and initial-state shift (eV; N 1s and Si 2p) from its own site in the perfect crystal, or for one of the defect's own atoms from its reference", "rows": ["Si1 0.545 -0.056 0.001 +0.96 -4.56", "Si2 -0.512 1.053 -1.534 +1.77 -1.47", "Si3 -0.513 1.053 1.535 +1.77 -1.47", "Si4 -0.378 -1.969 -0.001 +1.76 -1.32", "N5 0.770 2.280 1.534 -2.31 -0.90", "N6 0.769 2.280 -1.533 -2.31 -0.90", "Si7 1.585 2.567 0.000 +3.06 -0.35", "N8 0.412 -2.423 1.542 -2.30 -0.70", "N9 0.410 -2.423 -1.544 -2.30 -0.69", "N10 -1.954 2.052 -1.487 -2.31 -0.44", "N11 -1.955 2.052 1.489 -2.31 -0.44", "N12 -2.022 -2.449 -0.006 -2.33 -0.42", "N13 -0.516 0.046 -2.987 -2.32 -0.56", "N14 -0.514 0.049 2.989 -2.32 -0.56", "Si15 -3.332 -1.331 -0.003 +3.08 -0.28", "N16 -3.344 -0.366 1.441 -2.32 -0.27"]}, "primitive_cell_Å": ["0.0000 0.0000 -2.9061", "3.8027 -6.5865 0.0000", "-7.6055 0.0000 0.0000"], "supercell_matrix": [[0, 2, 1], [0, 1, -1], [-4, -1, 0]], "nearest_image_Å": 13.2}, "run_times": ["r²SCAN relaxation in VASP, with core levels and a triplet's single point (168 atoms): 909 s on 16 vCPUs (AMD EPYC).", "r²SCAN relaxation of the perfect cell in VASP, with core levels and Bader charges (168 atoms): 447 s on 16 vCPUs (AMD EPYC).", "r²SCAN single point in VASP, and its Bader charges in critic2, 2 runs (168 atoms): 247 to 265 s each on 16 vCPUs (AMD EPYC).", "r²SCAN single points without a core hole and with each, in VASP, from a semilocal warm-up, 3 runs (168 atoms): 382 to 740 s each on 16 vCPUs (AMD EPYC, Intel Xeon).", "HSE06 single point without a core hole, in VASP, from a semilocal warm-up, 2 runs (168 atoms): 617 to 684 s each on 16 vCPUs (AMD EPYC, Intel Xeon).", "HSE06 single point with a core hole, in VASP, from a semilocal warm-up, 5 runs (168 atoms): 758 to 932 s each on 16 vCPUs (AMD EPYC, Intel Xeon).", "PBEsol single points without a core hole and with each, in VASP, from a semilocal warm-up, 3 runs (168 atoms): 148 to 309 s each on 16 vCPUs (AMD EPYC, Intel Xeon).", "PBEsol single point without a core hole, in VASP, from a semilocal warm-up (168 atoms): 168 s on 16 vCPUs (AMD EPYC)."]}